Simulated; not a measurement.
{"formula": "Li2BaPaF8", "space_group": "I-4", "property": "magnetic ground state among collinear orders", "method": {"name": "r²SCAN", "program": "dft", "known_error": "On compounds of Ce, Yb and the actinides in our tests, it told rightly whether a magnet has a net moment or is an antiferromagnet in 29 of 41, and gave moments to 30 of 43 that have no magnetic order. Its competing phases and elements may have used any of our builds. Put on one zero, their energies agreed within 0.13 meV per atom in nine of ten, but about one magnetic run in fifty ended in another state."}, "notes": ["The moments are spins alone, and a site's is that within a sphere whose radius is about 0.4 of its atom's shortest bond.", "The values with spin–orbit coupling rest on a further run, with no atom moved and the spins started along c. All the others leave it out.", "Few compounds of Pa have been made, so a missing competing phase is likelier than usual.", "A partly filled 5f shell has several states in r²SCAN, and a calculation can end in one that is up to 0.1 eV per atom above the lowest, with another gap and another ranking of the magnetic orders.", "The moments on protactinium are the spins alone, without the orbital moment, which opposes the spin and is usually as large or larger. The real moments on protactinium, and their order, may be quite different, or they may vanish.", "r²SCAN puts the filled 5f levels of protactinium too high and the empty ones too low, so the real gap may be much wider than r²SCAN's, as it was by 1.5 to 2 eV in our tests of three dioxides.", "With spin–orbit coupling a gap in r²SCAN is usually too narrow, so it needn't be nearer the real one than the gap without."], "caution": "Some of these results are doubtful; see the notes after them.", "values": {"magnetic_order": "ferromagnetic", "kind_of_order_is_decided_in_this_method": false, "net_moment_μB_per_formula_unit": 1.0, "magnetisation_T": 0.068, "site_moments_μB": {"Pa": 0.82}, "with_spin_orbit": {"sizes_of_spin_moments_μB": {"Pa": 0.75}, "net_spin_moment_μB_per_formula_unit": 0.93}, "without_it_on_the_same_k_points": {"sizes_of_spin_moments_μB": {"Pa": 0.82}, "net_spin_moment_μB_per_formula_unit": 1.0}}, "structure": {"cell": {"a": 5.344, "c": 11.997}, "sites": [["Li", "2a", 0, 0, 0], ["Li", "2c", 0, 0.5, 0.25], ["Ba", "2b", 0, 0, 0.5], ["Pa", "2d", 0, 0.5, 0.75], ["F", "8g", 0.1178, 0.2705, 0.9105], ["F", "8g", 0.162, 0.7817, 0.3115]], "relaxed_in": "r²SCAN", "starting_structure": "a calculated one from the Alexandria database"}, "ground_state": {"method": "r²SCAN", "program": "dft", "energy_above_hull_meV_per_atom": 24}, "notes_on_the_results": {"notes": ["The lowest orders that were compared lie within 1 meV per magnetic atom of each other, so in this method the crystal would order only below about 10 K, if at all, unless other pairs of spins couple more strongly.", "The magnetic order is undecided, since the lowest states are too close to rank with confidence. One of them has opposed spins and no net moment, and the values are for another.", "This is the lowest state found from five collinear starts. With the full k-points, and relaxed only where that promised a gain, the best other state, in which the share of Pa–Pa pairs that are opposed is none at 5.34 Å and all at 7.09 Å, lies within 0.1 meV per Pa of it."]}}